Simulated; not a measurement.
{"formula": "BeSe", "space_group": "P6_3mc", "property": "point defect", "of": {"defect": "interstitial Se"}, "method": {"name": "r²SCAN supercell at one k-point, searched from several starting structures in PBEsol, corrected for its size, and set against HSE06's band edges", "program": "VASP 6.6.1, with our DFT code for the band edges and the permittivity, and pydefect 0.10.1 for the correction"}, "notes": ["Charges from +2 to −2 were calculated, in a supercell of 56 atoms whose images lie 9.6 Å apart. There, at one mean-value k-point, away from Γ, VASP relaxed 19 defect structures with PBEsol, and then, with r²SCAN, the best at each charge that the defect held. A relaxation stops, often at its first step in the second functional, once it is predicted to gain under 4 meV more in the first or 8 meV in the second, and that gain is counted. One that runs out of steps may have up to 50 meV left. The size correction (after Kumagai and Oba) uses a static permittivity of 7.3 to 7.7 by axis.", "The remaining notes are on the crystal's structure and ground state.", "The gap in r²SCAN is typically 20 to 30% too narrow, by our tests."], "caution": "Some of these results are doubtful; see the notes after them.", "values": {"host_band_gap_eV": 4.12, "stable_charges": [2, 1, 0, -2], "further_charges_may_be_stable": true, "transition_levels": [{"charges": "+2/+1", "above_valence_band_eV": 0.27, "below_conduction_band_eV": 3.85}, {"charges": "+1/0", "above_valence_band_eV": 0.56, "below_conduction_band_eV": 3.56}, {"charges": "0/-2", "above_valence_band_eV": 2.96, "below_conduction_band_eV": 1.16}], "formation_energy_with_fermi_level_at_valence_band_top_eV": {"+2": 3.22, "+1": 3.49, "0": 4.05, "-2": 9.97}, "formation_energy_with_fermi_level_in_mid_gap_eV": 4.05, "growth_for_these_energies": {"favours_the_defect": "most", "chemical_potentials_from_elements_at_0_K_eV": {"Se": 0.0}, "in_equilibrium_with": ["elemental Se"]}, "opposite_growth": {"chemical_potentials_from_elements_at_0_K_eV": {"Se": -1.86}, "in_equilibrium_with": ["elemental Be"], "adds_to_formation_energy_eV": 1.86}, "unpaired_electrons": {"+2": 0, "+1": 1, "0": 0, "-2": 0}}, "structure": {"cell": {"a": 3.64, "c": 6.004}, "sites": [["Be", "2b", "1/3", "2/3", 0], ["Se", "2b", "1/3", "2/3", 0.3738]], "relaxed_in": "r²SCAN", "starting_structure": "a calculated one from the Alexandria database"}, "ground_state": {"method": "r²SCAN", "program": "our DFT code", "energy_above_hull_meV_per_atom": 7, "magnetic_order": "none"}, "notes_on_the_results": {"notes": ["Aligned by the mean electrostatic potential, HSE06's valence-band top lies 0.32 eV below r²SCAN's, and its conduction-band bottom 0.09 eV above r²SCAN's, whose gap is 3.71 eV with the supercell's settings. Unless it is said below, a deep level stays put while those edges move, so its depth changes by that edge's shift.", "The level (0/−2) takes more than one electron at once, but there the charge −1 lies 0.07 eV higher with its hole self-trapped (and its self-interaction taken out), so near that a negative U isn't shown.", "At a charge of −2, it has 3 Be at 2.11 to 2.14 Å, and 3 Se atoms have moved 0.7 Å away from it. At a charge of 0, it has 3 Be at 2.10 to 2.42 Å and 1 Se at 2.28 Å, and one Se atom has moved 1.2 Å away from it. At a charge of +1, with one unpaired electron and 60% of the atoms' spin on two Se, it has 3 Be at 2.14 to 2.51 Å and 1 Se at 2.27 Å, and one Se atom has moved 1.2 Å away from it. At a charge of +2, it has 1 Be at 2.14 Å and 2 Se at 2.37 to 2.40 Å, and one Be atom has moved 1.4 Å away from it.", "The following capture's numbers are only for information, and aren't settled, since one of its two states is never stable. At a charge of −1 the defect can capture an electron from the conduction-band bottom, which frees 1.23 eV. The atoms then move, by 7.7 amu^½ Å in mass-weighted distance, and give 0.81 eV to phonons, so the emission peaks at 0.42 eV. Of that relaxation, 0.05 eV is the correction for the cell's size, mostly for the ions' polarisation beyond it. The motion and its forces are only those within the cell. By the forces that set off that motion, the phonons' mean energy is 34 meV, and so the Huang–Rhys factor is 24. That makes the band 0.39 eV wide at half its height in the cold, and 0.51 eV at 300 K. The two states' parabolas cross 0.05 eV up, which is the classical barrier to capture without light. Any error in HSE06's gap passes into these energies. This capture is at the level (−1/−2), 2.89 eV above the valence-band top and 1.23 eV below the conduction-band bottom. That isn't among the levels above, since the state at a charge of −1 misses being stable by 0.07 eV where it comes nearest. In that state the hole traps itself. It is shared by two Se, which close from 2.79 to 2.62 Å and hold 29% and 25% of its orbital.", "That near the valence-band top, and at so high a charge, (+2/+1) may not lie in the gap at all, given the error of the correction for the cell's size.", "With the Fermi level at the valence-band top, the formation energy is 7.07 eV at a charge of −1. By these runs that charge is never stable.", "The level (+2/+1) lies inside r²SCAN's own valence band, and would leave the gap if it moved with that edge to HSE06's. Each charge's spin was chosen at a k-point that splits degenerate levels, and in PBEsol unless another came close there, so a higher one may be the true one. Only the nearest neighbours are listed, so longer bonds may be left out. HSE06 often makes so wide a gap too narrow, by a few tenths of an eV or, in the widest, by over 2 eV, so levels may lie further from one edge or both than is given, and one just inside the true gap may be missed. The edges' error also passes into the formation energies of charged states, and of those with a shallow or localised carrier.", "The remaining notes are on the crystal's structure and ground state.", "The crystal lies 7 meV per atom above another structure of this formula, one from the Materials Project in space group F-43m."], "on_the_method": {"known_error": "This sort of defect wasn't checked systematically, but donors' levels deeper than 0.1 eV were 0.4 eV from measured ones on average, and anion vacancies' 0.6 eV; formation energies were 0.5 eV off for Schottky and Frenkel pairs, nearly all in halides, and a like calculation of neutral oxygen vacancies was 0.8 eV off."}}, "run_times": {"this_property": ["Our DFT code, r²SCAN single point (4 atoms, 196 k-points): 4 s on 4 vCPUs (Intel Xeon).", "Our DFT code, HSE06 single point with band energies (4 atoms, 75 k-points, bands at 4 k-points): 7 s on 16 vCPUs (AMD EPYC).", "Our DFT code, r²SCAN single point with band energies (4 atoms, 320 k-points, bands at 4 k-points): 4 s on 4 vCPUs (Intel Xeon).", "Our DFT code, r²SCAN DFPT Γ-point phonons, permittivity and Born charges with their ground state (4 atoms, 196 k-points, further k-points of its own for the field's response): 19 s on 4 vCPUs (AMD EPYC).", "pydefect, finite-size charge corrections, 22 runs: 2 to 5 s each on 4 vCPUs, summing to 49 s.", "Its runs, timed or not, include those on the perfect crystal, and any on an element, but not those behind its hull of competing phases."]}}